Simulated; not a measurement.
{"formula": "La3Ga5GeO14", "space_group": "P321", "property": "band gap under pressure", "method": {"name": "r²SCAN, from cells of slightly less and more volume with the shape and atoms relaxed, at 0 K", "program": "dft", "known_error": "In our tests of r²SCAN on nine mostly stiff crystals without moments, the gap's dE/d ln V was on average 1.0 eV from the measured one and its dE/dP 7 meV per GPa, though a soft crystal's error per GPa can be many times that."}, "notes": ["The remaining notes are on the crystal's structure and ground state.", "The gap in r²SCAN is typically 20 to 30% too narrow, by our tests."], "structure": {"cell": {"a": 8.234, "c": 5.067}, "sites": [["La", "3e", 0.4231, 0, 0], ["Ga", "2d", "1/3", "2/3", 0.4692], ["Ga", "3f", 0.7635, 0, 0.5], ["Ge", "1a", 0, 0, 0], ["O", "2d", "1/3", "2/3", 0.8245], ["O", "6g", 0.0785, 0.2122, 0.7731], ["O", "6g", 0.1491, 0.6946, 0.3064]], "relaxed_in": "r²SCAN", "starting_structure": "a guess, made by putting other elements into another crystal's structure, and relaxing or resizing it with learned potentials"}, "values": {"gap_slope_with_pressure_meV_per_GPa": 38.1, "gap_slope_with_log_volume_eV": -5.58, "least_direct_gap_slope_with_log_volume_eV": -5.27, "hydrostatic_bulk_modulus_GPa": 146}, "ground_state": {"method": "r²SCAN", "program": "dft", "energy_above_hull_meV_per_atom": 0, "band_gap_eV": 4.14, "magnetic_order": "none"}, "notes_on_the_results": {"notes": ["With 2% less and more volume (steps of 0.02 in ln V), and the shape and atoms relaxed, the pressure changes by +3.05 and −2.80 GPa, which is a bulk modulus of 146 GPa. Each 1% of volume changes a by 0.38% and c by 0.25%.", "The r²SCAN gap changes by +110 meV when squeezed and by −113 meV when stretched, so dE/d ln V is −5.58 eV and dE/dP is 38.1 meV per GPa.", "The least direct gap changes by +104 meV when squeezed and by −107 meV when stretched, so its dE/d ln V is −5.27 eV and its dE/dP is 36.0 meV per GPa."]}, "run_times": {"this_property": ["r²SCAN relaxation in a fixed cell, 5 runs (23 atoms, 180 k-points): from 22 s (2 steps) to 41 s (4 steps) on 16 vCPUs (AMD EPYC), summing to 2.5 min.", "r²SCAN single point with band energies, 3 runs (23 atoms, 36 k-points, bands at 16 k-points): 28 to 29 s each on 4 vCPUs (AMD EPYC), summing to 86 s.", "Together these used 45 vCPU-minutes."]}}